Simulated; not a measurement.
{"title": "First ligand exchange, on α-cristobalite SiO₂(101) with 4.9 single silanols per nm²: Si(nPr)(OMe)₃ binds at O–H and loses nPr as C₃H₈", "sort": "first ligand exchange", "process": "Steps of this sort occur in an inhibitor's adsorption for area-selective deposition. These molecules and this surface are one of many combinations that were calculated for comparison, and need not be a working process.", "equation": "O–H* + Si(nPr)(OMe)₃ → O–Si(OMe)₃* + C₃H₈", "notation": "A star marks what is bound to the surface. nPr is propyl and OMe is methoxo.", "surface": "α-cristobalite SiO₂(101) with 4.9 single silanols per nm²", "molecules": ["Si(nPr)(OMe)₃, trimethoxy(propyl)silane", "C₃H₈, propane"], "series": [{"series": "on several surfaces: Si(nPr)(OMe)₃ binds at X–H and loses nPr as C₃H₈", "what_changes": "the surface", "here": "α-cristobalite SiO₂(101) with 4.9 single silanols per nm²"}, {"series": "on α-cristobalite SiO₂(101) with 4.9 single silanols per nm²: Si(OMe)₃L binds at O–H and loses L as HL", "what_changes": "the ligand L", "here": "nPr"}, {"series": "on α-cristobalite SiO₂(101) with 4.9 single silanols per nm²: a precursor of Si binds at O–H and loses nPr as C₃H₈", "what_changes": "the rest of the precursor", "here": "Si(nPr)(OMe)₃"}, {"series": "on α-cristobalite SiO₂(101) with 4.9 single silanols per nm²: Si(nPr)(OMe)₃ binds at O–H and loses L as HL", "what_changes": "which ligand L reacts", "here": "nPr"}], "method": {"slab": "The slab was cut from the bulk crystal, with two sheets of tetrahedra. Its lowest layers are held at the bulk's places, and their cut bonds are capped with H. Its top was annealed with the learned potential PET-MAD-S 1.6, and r²SCAN+rVV10 then chose among several forms. The cell has r²SCAN+rVV10's own lattice constants. For this record DFT relaxed all but the 40 held atoms of the slab's 112 (Si₃₂H₁₆O₆₄), in a periodic cell of 12.86 by 12.86 Å at 99° (1.63 nm²) that is 27.5 Å high.", "dft": "Plane-wave PAW DFT in our DFT code, with a cutoff of 540 eV (around which the plane waves fade out), the Γ point alone, Gaussian smearing of 0.01 eV and a dipole correction. Each gas is one molecule in a box, at the same cutoff. Structures were converged on r²SCAN+rVV10's own forces, to 0.03 eV/Å unless a doubt says otherwise, by our optimiser, in which a learned potential only chooses the next point. Each energy is then a single point with a search for lower electronic states, magnetic ones included. The values in HSE06-D3(BJ), rev-vdW-DF2, RPBE and ωB97M-V are such single points on r²SCAN+rVV10's structures, and not those methods' own minima or saddles. RPBE has no dispersion term, so can put a state that dispersion binds, as it does a large adsorbed molecule, far too high.", "search": "Paths were searched with the potential PET-MAD (PET-MAD-S 1.6, learned from r²SCAN without spin), with D3(BJ) added. From 4 choices of reacting atoms it relaxed 260 poses with the bonds half made, tried to climb from 33 of them to saddles, and drove the bonds from 20 other starts, and found 39 paths, repeats included. The choices were of these sorts: at an OH bonded to one Si, with that group's own hydrogen; at an OH bonded to one Si, whose proton is passed on by an OH bonded to one Si. A second learned potential made 185 further searches for saddles and relaxed 200 poses of the adsorbed gas. The path that is given began as the second potential's proposal. 9 of the lowest paths were then tried in DFT. The record gives one that runs downhill from the gas if there is one, and otherwise the lowest, preferring those without side reactions. Each saddle has a negative curvature in DFT, and was followed down on both sides. A lower path, or another reaction altogether, may exist. Any barrier between the gas and the path's start wasn't searched for in DFT.", "clusters": "A value “on a cluster” is the slab's in ωB97M-V, plus the named method's less ωB97M-V's on C6H20O4Si2, which is cut from each structure around the reacting atoms, with H on its 3 cut bonds. A gas is its own cluster. Those runs are our DFT code's, all-electron and scalar-relativistic, with the functionals in x2c-TZVPPall with added diffuse functions, and with no counterpoise correction. CCSD(T) is on restricted Hartree–Fock orbitals, with a frozen core and frozen natural orbitals, in x2c-TZVPPall, and MP2 adds the step to x2c-QZVPPall with diffuse functions, without extrapolating. Whatever the cluster leaves out, such as most of a molecule's binding by dispersion, stays the hybrid's. As a test of the cut, the change from r²SCAN+rVV10 to ωB97M-V in the barrier differs by 0.03 eV between cluster and slab, or 1% of that value.", "zero_point_terms": "They are harmonic, from the vibrations of 13 atoms at and around the reacting bonds, with all the others held. Each is for r²SCAN+rVV10's own states, and needn't suit a method whose value is between others. None is given for a value whose free molecule isn't wholly among those atoms.", "warnings": "The optimiser's points go through the program's interface for dynamics, which can warn of a trajectory's energy whenever the search jumps to an unrelated structure. A real change of electronic state at a given structure shows against its single point, and is then listed as a doubt."}, "known_errors": ["This sort of step missed our check against measurements. Against 4 measured apparent activation energies, of silanes with silica's OH and of water with Al–CH₃, with zero-point terms added, r²SCAN+rVV10 was off by 0.27 eV on average (31% of their mean size), and too low in 2. On the same structures the error was 0.26 eV (30%) in HSE06-D3(BJ), 0.28 eV (33%) in rev-vdW-DF2, 0.48 eV (56%) in RPBE. Of 5 differences over 0.3 eV between those cases, r²SCAN+rVV10 had the right sign in 3, and was off by 0.45 eV (55%) on average. One reference was measured in supercritical CO₂, and one is our slope through two measured rates. No barrier of a metal precursor, or on a nitride, was checked. As a rough test of energies, one molecule's ligand exchanges in r²SCAN+rVV10 released this share of a whole cycle's measured heat, which includes the film's condensation: 72% for Al₂O₃.", "In 97 random steps of this kind, searched with one potential, a second search with twice the tries found a path more than 0.1 eV lower, or one with no barrier, in 16, where barriers averaged 0.9 eV. Three slower ones hadn't ended, and neither search can find a mechanism that wasn't among its routes.", "On our structures, mostly of non-metals, VASP's single points repeated 133 of r²SCAN+rVV10's barriers to 0.008 eV on average (1% of their mean size), and 159 reaction energies to 0.012 eV (1%). A finer k-mesh moved such values by under 0.01 eV on average (under 1%), and by 0.17 eV at most.", "Energies are electronic ones, extrapolated to no smearing, with no zero-point, thermal or entropy terms and no spin–orbit coupling. They hold for this slab and coverage, and the slab's size wasn't varied for this case."], "doubts": ["Some of these results are doubtful; see the notes after them."], "reacting_bonds": {"site_and_mechanism": "at an OH bonded to one Si, with that group's own hydrogen", "bonds_to_form": ["H109–C116", "Si113–O105"], "bonds_to_break": ["O105–H109", "Si113–C116"]}, "outcome": "One saddle was found on the path.", "values": [{"quantity": "barrier", "definition": "The energy of the saddle less that of the adsorbed complex. The path itself starts 0.43 eV above the latter, and no barrier between those two was calculated.", "eV": {"r²SCAN+rVV10": 2.04, "CCSD(T) on a cluster": 2.29, "HSE06-D3(BJ)": 2.14, "rev-vdW-DF2": 2.02, "RPBE": 2.06, "ωB97M-V": 2.23}, "agreement": "The slab's 4 methods with dispersion span 0.21 eV, or 10% of r²SCAN+rVV10's value.", "zero_point_term_to_add_eV": {"r²SCAN+rVV10": -0.11}}, {"quantity": "saddle's energy from the gas", "definition": "The energy of the saddle less that of the reactants apart. It's negative where the saddle lies below the gas's level.", "eV": {"r²SCAN+rVV10": 0.89, "CCSD(T) on a cluster": 1.12, "HSE06-D3(BJ)": 0.95, "rev-vdW-DF2": 0.97, "RPBE": 2.06, "ωB97M-V": 1.07}, "agreement": "The slab's 4 methods with dispersion agree on the sign, and span 0.18 eV, or 20% of r²SCAN+rVV10's value. RPBE, without dispersion, has the same sign as r²SCAN+rVV10."}, {"quantity": "reverse barrier", "definition": "The energy of the saddle less that of the path's end.", "eV": {"r²SCAN+rVV10": 2.99, "CCSD(T) on a cluster": 3.28, "HSE06-D3(BJ)": 3.04, "rev-vdW-DF2": 2.85, "RPBE": 2.89, "ωB97M-V": 3.17}, "agreement": "The slab's 4 methods with dispersion span 0.32 eV, or 11% of r²SCAN+rVV10's value.", "zero_point_term_to_add_eV": {"r²SCAN+rVV10": -0.15}}, {"quantity": "adsorption energy", "definition": "The energy of the adsorbed complex less that of the reactants apart. It's negative where the gas binds, before it reacts. Only places near the reacting sites were searched.", "eV": {"r²SCAN+rVV10": -1.16, "CCSD(T) on a cluster": -1.17, "HSE06-D3(BJ)": -1.19, "rev-vdW-DF2": -1.05, "RPBE": 0.01, "ωB97M-V": -1.16}, "agreement": "The slab's 4 methods with dispersion agree on the sign, and span 0.14 eV, or 12% of r²SCAN+rVV10's value."}, {"quantity": "reaction energy", "definition": "The energy of the products apart less that of the reactants apart. It's negative where the step releases energy. The surface after was relaxed from this path's end, and may not be in its lowest form.", "eV": {"r²SCAN+rVV10": -1.97, "CCSD(T) on a cluster": -2.01, "HSE06-D3(BJ)": -1.98, "rev-vdW-DF2": -1.81, "RPBE": -1.36, "ωB97M-V": -1.96}, "agreement": "The slab's 4 methods with dispersion agree on the sign, and span 0.17 eV, or 9% of r²SCAN+rVV10's value. RPBE, without dispersion, has the same sign as r²SCAN+rVV10."}, {"quantity": "reaction energy to the lowest product found", "definition": "The same equation's energy, to the lowest product of a separate search over sites and conformers, which a learned potential proposed and DFT relaxed. No path to that product was calculated. This case's series take this value. Its route or site, before it relaxed: at an OH bonded to one Si, with that group's own hydrogen. In it O98 is bonded to Si113 and Si74; Si113 is bonded to O98, O125, O130 and O135.", "eV": {"r²SCAN+rVV10": -2.12, "HSE06-D3(BJ)": -2.13, "rev-vdW-DF2": -1.96, "RPBE": -1.38, "ωB97M-V": -2.1}, "agreement": "The slab's 4 methods with dispersion agree on the sign, and span 0.17 eV, or 8% of r²SCAN+rVV10's value. RPBE, without dispersion, has the same sign as r²SCAN+rVV10."}, {"quantity": "reaction energy before anything leaves", "definition": "The energy of the path's end less that of the reactants apart.", "eV": {"r²SCAN+rVV10": -2.11, "CCSD(T) on a cluster": -2.16, "HSE06-D3(BJ)": -2.09, "rev-vdW-DF2": -1.88, "RPBE": -0.83, "ωB97M-V": -2.11}, "agreement": "The slab's 4 methods with dispersion agree on the sign, and span 0.23 eV, or 11% of r²SCAN+rVV10's value. RPBE, without dispersion, has the same sign as r²SCAN+rVV10."}, {"quantity": "desorption energy of what leaves", "definition": "The energy of the products apart less that of the path's end. It includes the surface's relaxation afterwards, and no barrier to it was searched for.", "eV": {"r²SCAN+rVV10": 0.13, "CCSD(T) on a cluster": 0.15, "HSE06-D3(BJ)": 0.12, "rev-vdW-DF2": 0.07, "RPBE": -0.53, "ωB97M-V": 0.15}, "agreement": "The slab's 4 methods with dispersion agree on the sign, and span 0.08 eV, or 62% of r²SCAN+rVV10's value. RPBE, without dispersion, has the opposite sign to r²SCAN+rVV10."}], "rate_constants": {"about": "log₁₀ of rates in s⁻¹ over one saddle at one site, by harmonic transition-state theory. Each takes its method's energies, and r²SCAN+rVV10's quantum vibrations of the atoms that the zero-point terms cover, with those under 50 cm⁻¹ raised to that. The spread is that of the methods with dispersion. It isn't the whole error, since tunnelling, other paths, anharmonic motion and the other atoms' entropy are left out. None is given where a barrier is too low for the theory, or from a molecule that the method binds by under 3kT. They haven't been checked against measurements, and aren't rates of growth or etching.", "tables": [{"of": "From the adsorbed complex over the saddle. The molecule can desorb instead, so this doesn't rank gases by how readily they react.", "rates": [{"celsius": 100, "log10_per_second": {"r²SCAN+rVV10": -13.9, "CCSD(T) on a cluster": -17.2, "HSE06-D3(BJ)": -15.2, "rev-vdW-DF2": -13.6, "RPBE": null, "ωB97M-V": -16.4}, "spread_in_decades": 3.6}, {"celsius": 200, "log10_per_second": {"r²SCAN+rVV10": -8.4, "CCSD(T) on a cluster": -11.0, "HSE06-D3(BJ)": -9.4, "rev-vdW-DF2": -8.2, "RPBE": null, "ωB97M-V": -10.4}, "spread_in_decades": 2.8}, {"celsius": 300, "log10_per_second": {"r²SCAN+rVV10": -4.8, "CCSD(T) on a cluster": -7.0, "HSE06-D3(BJ)": -5.7, "rev-vdW-DF2": -4.6, "RPBE": null, "ωB97M-V": -6.5}, "spread_in_decades": 2.4}, {"celsius": 400, "log10_per_second": {"r²SCAN+rVV10": -2.3, "CCSD(T) on a cluster": -4.1, "HSE06-D3(BJ)": -3.0, "rev-vdW-DF2": -2.2, "RPBE": null, "ωB97M-V": -3.7}, "spread_in_decades": 1.9}]}, {"of": "Backwards from the path's end over the saddle. The molecule can desorb instead, so this doesn't rank gases by how readily they react.", "rates": [{"celsius": 100, "log10_per_second": {"r²SCAN+rVV10": -26.1, "CCSD(T) on a cluster": -29.9, "HSE06-D3(BJ)": -26.7, "rev-vdW-DF2": null, "RPBE": null, "ωB97M-V": -28.5}}, {"celsius": 200, "log10_per_second": {"r²SCAN+rVV10": null, "CCSD(T) on a cluster": -21.0, "HSE06-D3(BJ)": null, "rev-vdW-DF2": null, "RPBE": null, "ωB97M-V": -19.8}}]}]}, "states": {"about": "All of these are r²SCAN+rVV10's, unless a key names another method. An atom's number is its place in the cell, and a bonded neighbour is any atom within about 1.3 times the sum of the covalent radii, which at a saddle can be a mere contact. Energies count from the surface before the step, with any arriving gas far away. An imaginary wavenumber is from DFT's curvature along a direction that the optimiser's model gave, so its size is a lower limit. Stiff vibrations are the harmonic ones above 1300 cm⁻¹, of the atoms around the reacting bonds alone. A slab's gap and edges are those of the whole thin slab at its k-points, surface states and underside included, so they aren't the material's own. Where a molecule has no bound empty level, its LUMO is a state of its box. The dipole is the whole cell's, and is positive where its positive end is on top.", "in_order": [{"state": "the surface before the step", "is": "a minimum", "lengths_Å": {"O105–H109": 0.96}, "stiff_vibrations_per_cm": [3799], "bonded_neighbours_Å": {"O105": "H109 0.96, Si81 1.63", "H109": "O105 0.96"}, "bader_charges_e": {"O105": -1.45, "H109": 0.62}, "gap_eV": {"r²SCAN+rVV10": 6.72, "HSE06-D3(BJ)": 7.77}, "band_edges_from_the_vacuum_eV": {"r²SCAN+rVV10": {"highest_filled": -8.31, "lowest_empty": -1.59}, "HSE06-D3(BJ)": {"highest_filled": -9.17, "lowest_empty": -1.4}}, "dipole_e_Å": -0.08}, {"state": "the arriving gas", "is": "a molecule of SiC₆H₁₆O₃", "lengths_Å": {"Si113–C116": 1.85}, "stiff_vibrations_per_cm": [1312, 1347, 1441, 1490, 3005, 3011, 3030, 3054], "bonded_neighbours_Å": {"Si113": "O135 1.63, O130 1.63, O125 1.64, C116 1.85", "C116": "H123 1.10, H122 1.10, C115 1.53, Si113 1.85"}, "bader_charges_e": {"Si113": 3.23, "C116": -0.73}, "homo_lumo_gap_eV": {"r²SCAN+rVV10": 6.5, "HSE06-D3(BJ)": 6.95}}, {"state": "the adsorbed complex", "is": "a minimum off the path, the lowest that was found with the gas whole, which may lie at another site", "energy_eV": -1.16, "lengths_Å": {"Si113–C116": 1.84, "O135–H102": 1.71, "O130–H104": 1.78}, "bonded_neighbours_Å": {"H102": "O98 0.98", "H104": "O100 0.98", "Si113": "O125 1.63, O135 1.64, O130 1.65, C116 1.84", "C116": "H123 1.10, H122 1.10, C115 1.54, Si113 1.84", "O130": "C129 1.44, Si113 1.65", "O135": "C134 1.44, Si113 1.64"}, "bader_charges_e": {"H102": 0.65, "H104": 0.64, "Si113": 3.22, "C116": -0.78, "O130": -1.42, "O135": -1.42, "sum over the atoms from the gas": 0.06}, "gap_eV": {"r²SCAN+rVV10": 6.15, "HSE06-D3(BJ)": 7.05}, "dipole_e_Å": 0.46}, {"state": "the path's start", "is": "a minimum", "energy_eV": -0.73, "lengths_Å": {"H109–C116": 3.04, "Si113–O105": 3.29, "O105–H109": 0.96, "Si113–C116": 1.86}}, {"state": "the saddle", "is": "a saddle", "energy_eV": 0.89, "lengths_Å": {"H109–C116": 1.34, "Si113–O105": 1.89, "O105–H109": 1.25, "Si113–C116": 2.09}, "angles_deg": {"O105–H109–C116": 156, "Si113–C116–H109": 59, "H109–O105–Si113": 67, "C116–Si113–O105": 79}, "imaginary_wavenumber_per_cm": 1069, "bonded_neighbours_Å": {"O105": "H109 1.25, Si81 1.63, Si113 1.89", "H109": "O105 1.25, C116 1.34, Si113 1.81", "Si113": "O130 1.64, O135 1.67, O125 1.67, O105 1.89, H109 1.81, C116 2.09", "C116": "H122 1.09, H123 1.11, H109 1.34, C115 1.53, Si113 2.09"}, "bader_charges_e": {"O105": -1.56, "H109": 0.47, "Si113": 3.25, "C116": -0.68}, "gap_eV": {"r²SCAN+rVV10": 5.71, "HSE06-D3(BJ)": 6.63}, "dipole_e_Å": 0.52}, {"state": "the path's end", "is": "a minimum", "energy_eV": -2.11, "lengths_Å": {"H109–C116": 1.09, "Si113–O105": 1.62, "O105–H109": 3.04, "Si113–C116": 4.45}, "bonded_neighbours_Å": {"O105": "Si113 1.62, Si81 1.63", "H109": "C116 1.09", "Si113": "O125 1.61, O105 1.62, O135 1.63, O130 1.64", "C116": "H123 1.09, H109 1.09, H122 1.09, C115 1.52"}, "bader_charges_e": {"O105": -1.68, "H109": -0.01, "Si113": 3.33, "C116": 0.03}, "gap_eV": {"r²SCAN+rVV10": 6.19, "HSE06-D3(BJ)": 7.18}, "dipole_e_Å": 0.43}, {"state": "the surface after the step", "is": "a minimum", "lengths_Å": {"Si113–O105": 1.62}, "bonded_neighbours_Å": {"O105": "Si113 1.62, Si81 1.62", "Si113": "O125 1.61, O105 1.62, O135 1.63, O130 1.63"}, "bader_charges_e": {"O105": -1.68, "Si113": 3.33}, "gap_eV": {"r²SCAN+rVV10": 6.31, "HSE06-D3(BJ)": 7.34}, "band_edges_from_the_vacuum_eV": {"r²SCAN+rVV10": {"highest_filled": -7.33, "lowest_empty": -1.02}, "HSE06-D3(BJ)": {"highest_filled": -8.2, "lowest_empty": -0.87}}, "dipole_e_Å": 0.44}, {"state": "the leaving gas", "is": "a molecule of C₃H₈", "lengths_Å": {"H109–C116": 1.09}, "bonded_neighbours_Å": {"H109": "C116 1.09", "C116": "H123 1.09, H122 1.09, H109 1.09, C115 1.52"}, "bader_charges_e": {"H109": -0.02, "C116": 0.05}, "homo_lumo_gap_eV": {"r²SCAN+rVV10": 7.93, "HSE06-D3(BJ)": 8.32}}]}, "structures": {"about": "Positions in Å of the reacting groups and the atoms that hold them, with the vacuum along +z. The slab is periodic in its plane, so two bonded atoms may be printed a cell apart. The minima and saddles are r²SCAN+rVV10's.", "the path's start": "Si81 5.12 12.24 12.74; O105 4.98 11.49 14.18; H109 5.81 11.18 14.55; Si113 3.30 12.68 16.75; C114 6.82 10.76 18.06; C115 5.36 10.97 17.68; C116 5.08 12.41 17.23; H117 7.01 9.73 18.37; H118 7.48 10.97 17.21; H119 7.12 11.42 18.88; H120 5.08 10.28 16.88; H121 4.72 10.72 18.54; H122 5.33 13.10 18.04; H123 5.73 12.68 16.40; C124 2.50 14.25 18.77; O125 2.39 13.03 18.06; H126 3.45 14.31 19.30; H127 1.69 14.30 19.49; H128 2.41 15.11 18.09; C129 4.12 14.89 15.37; O130 3.15 13.87 15.62; H131 4.91 14.89 16.12; H132 4.56 14.74 14.39; H133 3.62 15.86 15.38; C134 1.86 10.37 16.84; O135 2.59 11.36 16.10; H136 1.16 9.89 16.16; H137 2.56 9.62 17.23; H138 1.32 10.83 17.67", "the saddle": "Si81 5.07 12.25 12.73; O105 4.93 11.35 14.08; H109 5.86 11.08 14.88; Si113 4.51 11.75 15.88; C114 7.70 9.30 17.53; C115 6.36 9.66 16.89; C116 6.44 10.96 16.08; H117 7.64 8.37 18.09; H118 8.48 9.18 16.77; H119 8.02 10.09 18.22; H120 6.05 8.85 16.22; H121 5.59 9.74 17.66; H122 6.84 11.80 16.66; H123 7.23 10.82 15.32; C124 5.19 12.57 18.41; O125 4.33 11.89 17.53; H126 5.94 11.88 18.83; H127 4.60 12.98 19.24; H128 5.72 13.40 17.93; C129 3.97 14.46 16.11; O130 4.40 13.31 15.38; H131 4.84 15.08 16.36; H132 3.30 15.03 15.47; H133 3.44 14.18 17.03; C134 2.45 10.13 16.72; O135 3.26 10.67 15.67; H136 1.73 9.46 16.24; H137 3.06 9.56 17.42; H138 1.92 10.92 17.26", "the path's end": "Si81 5.14 12.34 12.82; O105 4.90 11.83 14.35; H109 7.87 11.67 14.97; Si113 4.06 12.31 15.65; C114 8.03 9.13 17.36; C115 7.37 10.03 16.32; C116 8.34 11.06 15.76; H117 7.34 8.39 17.76; H118 8.89 8.61 16.93; H119 8.40 9.72 18.21; H120 6.99 9.41 15.50; H121 6.50 10.52 16.76; H122 8.70 11.74 16.54; H123 9.21 10.57 15.33; C124 6.14 13.14 17.25; O125 4.95 12.40 16.99; H126 6.83 12.49 17.80; H127 5.91 14.01 17.86; H128 6.63 13.45 16.32; C129 3.98 14.98 15.44; O130 3.28 13.72 15.37; H131 4.75 15.03 14.66; H132 3.26 15.77 15.26; H133 4.43 15.11 16.42; C134 2.09 11.13 17.05; O135 2.93 11.16 15.88; H136 1.45 10.26 16.97; H137 2.71 11.05 17.95; H138 1.48 12.03 17.10"}, "notes_on_the_results": {"doubts": ["The path's start lies 0.43 eV above the adsorbed complex. No path up to it was converged, so a higher saddle may lie there. Or a much easier way may start from that complex."]}, "run_times": ["search for the step's paths with the learned potential PET-MAD and D3(BJ) (138 atoms): 7,319 s on 16 vCPUs (AMD EPYC).", "first guesses at the step's saddles with the learned potential PET-MAD and D3(BJ) (138 atoms): 440 s on 16 vCPUs (Intel Xeon).", "searches for saddles and their ends with a learned potential, and not DFT, 3 runs (138 atoms): 55 to 373 s each on one shared H100.", "turning groups about their bonds, with no energies: 5 s on 4 vCPUs (Intel Xeon).", "relaxations with a learned potential, and not DFT, 2 runs (127 to 138 atoms): 53 to 72 s each on one shared H100.", "checks of the proposed structures with the learned potential PET-MAD and D3(BJ), 2 runs (138 atoms): 38 to 212 s each on 8 vCPUs (AMD EPYC).", "r²SCAN+rVV10 relaxation in our DFT code, with the learned potential PET-MAD choosing the steps, 11 runs (112 to 138 atoms): 40 to 132 s each on 16 vCPUs (AMD EPYC).", "r²SCAN+rVV10 single point in our DFT code, with a search for lower electronic states, 14 runs (112 to 138 atoms): 43 to 167 s each on 16 vCPUs (AMD EPYC, Intel Xeon).", "r²SCAN+rVV10 relaxation of a molecule in our DFT code, with the learned potential PET-MAD choosing the steps, 3 runs (11 to 26 atoms): 21 to 72 s each on 8 vCPUs (AMD EPYC).", "r²SCAN+rVV10 single point of a molecule in our DFT code, with a search for lower electronic states, 3 runs (11 to 26 atoms): 20 to 53 s each on 8 vCPUs (AMD EPYC, Intel Xeon).", "r²SCAN+rVV10 search for saddles and their ends in our DFT code, with the learned potential PET-MAD choosing the steps (138 atoms): 1,849 s on 16 vCPUs (AMD EPYC).", "search for the lowest product with the learned potential PET-MAD and D3(BJ) (138 atoms): 564 s on 16 vCPUs (AMD EPYC).", "rev-vdW-DF2 single point in our DFT code, with a search for lower electronic states, 2 runs (112 to 127 atoms): 34 to 41 s each on 16 vCPUs (AMD EPYC).", "RPBE single point in our DFT code, with a search for lower electronic states, 2 runs (112 to 127 atoms): 29 to 43 s each on 16 vCPUs (AMD EPYC, Intel Xeon).", "HSE06-D3(BJ) single point in our DFT code, with a search for lower electronic states, 2 runs (112 to 127 atoms): 13 to 18 s each on one H200.", "ωB97M-V single point in our DFT code, with a search for lower electronic states, 2 runs (112 to 127 atoms): 25 to 29 s each on one H200.", "rev-vdW-DF2 single point of a molecule in our DFT code, with a search for lower electronic states, 2 runs (11 to 26 atoms): 27 to 43 s each on 8 vCPUs (AMD EPYC, Intel Xeon).", "RPBE single point of a molecule in our DFT code, with a search for lower electronic states, 2 runs (11 to 26 atoms): 15 to 32 s each on 8 vCPUs (AMD EPYC, Intel Xeon).", "HSE06-D3(BJ) single point of a molecule in our DFT code, with a search for lower electronic states (26 atoms): 15 s on one H200.", "ωB97M-V single point of a molecule in our DFT code, with a search for lower electronic states (26 atoms): 16 s on one H200.", "HSE06-D3(BJ) single point of a molecule in our DFT code, with a search for lower electronic states (11 atoms): 30 s on 8 vCPUs (Intel Xeon).", "ωB97M-V single point of a molecule in our DFT code, with a search for lower electronic states (11 atoms): 88 s on 8 vCPUs (Intel Xeon).", "rev-vdW-DF2 single points on 4 structures in our DFT code, with a search for lower electronic states (138 atoms): 174 s on 16 vCPUs (AMD EPYC).", "RPBE single points on 4 structures in our DFT code, with a search for lower electronic states (138 atoms): 152 s on 16 vCPUs (AMD EPYC).", "HSE06-D3(BJ) single points on 4 structures in our DFT code, with a search for lower electronic states (138 atoms): 48 s on one H200.", "ωB97M-V single points on 4 structures in our DFT code, with a search for lower electronic states (138 atoms): 97 s on one H200.", "r²SCAN+rVV10 force constants by finite differences in our DFT code, 5 runs (112 to 138 atoms): 117 to 789 s each on 16 vCPUs (AMD EPYC).", "r²SCAN+rVV10 force constants by finite differences in our DFT code, 2 runs (11 to 26 atoms): 136 to 576 s each on 8 vCPUs (AMD EPYC).", "single points of a molecule or a capped cluster in HSE06-D3(BJ), ωB97M-V, r²SCAN+rVV10, in a triple-zeta basis, in our DFT code, 7 runs (6 to 32 atoms): 5 to 46 s each on 8 vCPUs (AMD EPYC, Intel Xeon).", "CCSD(T) of a molecule or a capped cluster in a triple-zeta basis, with MP2 in a quadruple-zeta one, in our DFT code, 2 runs (6 to 11 atoms): 7 to 21 s each on 8 vCPUs (AMD EPYC, Intel Xeon).", "CCSD(T) of a molecule or a capped cluster in a triple-zeta basis, with MP2 in a quadruple-zeta one, in our DFT code, 4 runs (26 to 32 atoms): 92 to 314 s each on 32 vCPUs (AMD EPYC).", "CCSD(T) of a molecule or a capped cluster in a triple-zeta basis, with MP2 in a quadruple-zeta one, in our DFT code (21 atoms): 84 s on 16 vCPUs (AMD EPYC)."]}